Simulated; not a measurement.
{"material": "amorphous Si₆₃Mg₂₇Al₁₀ oxide", "family": "silicate glasses and oxynitrides", "design": {"base": "Si", "second": "Mg", "second_percent": 27, "third": "Al", "third_percent": 10, "fourth": null, "fourth_percent": 0, "nitrogen": 0}, "nominal_atomic_percent": {"Al": 3.73, "Mg": 10.07, "O": 62.69, "Si": 23.51}, "method": "One cell of this glass, which learned potentials quenched from the melt and DFT then relaxed. One cell's values scatter about the glass's. Springs kept the hot anions from pairing. So fast a quench leaves more disorder than a real glass has, and the composition may really crystallise or unmix. VASP then calculated the cells in r²SCAN+rVV10 at one k-point, without spin. A cell counts as relaxed if no force is over 0.15 eV/Å. A learned potential proposes how the ions follow a strain or a field, and directions in which it slides are pinned. That can leave one cell's modulus a fifth too high. The moduli are Voigt's averages, an upper bound. Neighbours are counted within 1.32 times the cation's usual distance to its three nearest anions, and their means are over the cations. The mean bond length averages each kind of bond's median. The formation energy is from the elements' crystals and molecules, whose runs had their own cutoff and k-meshes, with no correction. The electrons' responses are plain r²SCAN's. The spectrum is of independent electrons on a finer mesh, with the empty bands raised by HSE06's shift. Tauc's line is fitted where α is 30,000 to 200,000 per cm, and no gap is given where it ends well below the cells' lowest transitions. The index is at 633 nm, from ε∞ in a finite field, with that spectrum's dispersion.", "check_against_measurements": {"summary": "Against measurements on dense films and bulk glasses of oxides and oxynitrides, this method's mean error, and its root-mean-square error in a change, were: density 1% low and 5% (45 cases); Young's modulus 18% low and 21% (29 cases); index 1% high and 3% (34 cases); dielectric constant κ 3% low and 37% (76 cases); Tauc gap 13% low and 23% (31 cases, and 1 with no value). Over amorphous materials of all sorts, they were 1% high and 2% for 50 bond lengths, and 1% high and 13% for 53 coordination numbers. No formation energy or thermal conductivity was compared.", "properties": {"density": {"bar": "met", "least_change_taken_as_resolved": "12%"}, "Young's modulus": {"bar": "missed, with an error in a change of 21% (23% among films), against a bar of 11% and 64% for predicting no change", "least_change_taken_as_resolved": "26%"}, "refractive index": {"bar": "missed, with an error in a change of 4.1% among films, against a bar of 3.5% and 19% for predicting no change", "least_change_taken_as_resolved": "7%"}, "dielectric constant κ": {"bar": "missed, with an error in a change of 37% (45% among films), against a bar of 15% and 90% for predicting no change", "least_change_taken_as_resolved": "57%"}, "Tauc gap": {"bar": "missed, with an error in a change of 23%, against a bar of 9% and 39% for predicting no change", "least_change_taken_as_resolved": "26%"}, "mean bond length": {"bar": "missed, with an error in a change of 2.7% among films, against a bar of 2% and 22% for predicting no change", "least_change_taken_as_resolved": "4%"}, "mean coordination number": {"bar": "missed, with an error in a change of 13% (15% among films), against a bar of 10% and 69% for predicting no change", "least_change_taken_as_resolved": "17%"}}}, "atoms_in_the_cell": {"Al": 4, "Mg": 10, "O": 64, "Si": 24}, "density_g_per_cm3": 2.677, "youngs_modulus_gpa": 89.199, "mean_coordination": 4.263, "mean_bond_length_angstrom": 1.759, "formation_energy_ev_per_atom": -3.003, "static_dielectric_constant": 5.882, "refractive_index": 1.566, "tauc_gap_ev": 6.375, "bulk_modulus_gpa": 46.331, "shear_modulus_gpa": 37.824, "electronic_dielectric_constant": 2.423, "hse06_gap_between_levels_at_gamma_ev": 5.896, "failures": [], "structure_from_the_learned_potential": {"cubic_cell_side_angstrom": 10.866, "positions_angstrom": {"Al": [[5.491, 4.064, 1.905], [2.83, 6.141, 10.812], [1.022, 8.35, 0.876], [7.135, 9.006, 6.26]], "Mg": [[5.726, 1.36, 1.096], [8.907, 6.694, 6.16], [4.623, 4.37, 4.868], [1.35, 4.812, 4.29], [9.052, 0.677, 2.244], [3.532, 9.488, 7.815], [6.541, 7.985, 3.649], [2.444, 0.128, 1.637], [0.193, 2.757, 2.136], [0.623, 7.655, 8.682]], "O": [[7.872, 8.785, 9.796], [2.395, 4.62, 0.71], [1.466, 7.206, 10.471], [1.396, 9.993, 0.194], [5.83, 4.199, 8.687], [10.742, 4.571, 8.651], [4.128, 5.213, 6.533], [8.669, 4.057, 10.312], [3.963, 5.959, 9.255], [6.851, 10.353, 7.389], [7.071, 0.599, 2.42], [8.955, 10.121, 0.794], [6.857, 9.772, 4.528], [1.699, 9.316, 8.403], [8.828, 8.623, 5.575], [10.542, 6.704, 7.178], [5.837, 7.859, 5.597], [9.074, 6.504, 9.394], [10.235, 7.931, 1.237], [4.628, 5.317, 2.997], [3.599, 1.459, 5.828], [3.07, 2.715, 10.006], [8.41, 4.762, 2.02], [9.362, 2.361, 1.294], [7.65, 7.628, 7.437], [1.744, 8.798, 2.464], [2.325, 0.175, 3.898], [5.272, 5.027, 0.398], [10.805, 1.083, 3.149], [1.006, 1.763, 5.514], [3.611, 0.564, 8.704], [1.919, 6.059, 7.927], [5.974, 3.45, 3.608], [4.85, 0.412, 3.663], [6.981, 1.417, 4.966], [0.726, 4.487, 6.053], [4.155, 0.179, 0.575], [2.221, 6.385, 3.336], [2.515, 8.151, 5.097], [7.588, 8.024, 2.061], [1.123, 0.987, 9.171], [10.705, 4.388, 3.19], [4.112, 9.841, 5.753], [8.5, 0.452, 9.296], [8.683, 5.946, 4.412], [8.265, 4.588, 7.768], [8.578, 3.342, 4.256], [1.827, 2.063, 1.387], [9.404, 9.603, 3.147], [6.01, 0.637, 9.771], [2.807, 3.596, 4.758], [6.479, 6.598, 9.563], [3.627, 7.098, 1.182], [0.074, 10.223, 5.151], [0.079, 7.76, 4.265], [6.504, 3.789, 6.033], [10.367, 9.551, 9.426], [4.466, 7.808, 3.649], [4.587, 9.208, 9.403], [4.285, 2.808, 1.517], [6.793, 3.034, 1.041], [3.838, 7.687, 7.066], [2.349, 2.761, 7.545], [7.161, 2.108, 7.88]], "Si": [[6.487, 0.308, 3.882], [9.981, 9.052, 4.571], [0.77, 0.62, 4.417], [6.917, 3.665, 7.621], [3.723, 0.251, 4.798], [9.134, 4.723, 3.503], [2.518, 1.796, 8.828], [4.2, 8.167, 5.412], [5.484, 5.377, 9.752], [8.319, 3.529, 0.946], [2.895, 3.083, 0.721], [7.74, 7.392, 9.013], [7.074, 3.0, 4.68], [4.571, 10.681, 9.922], [0.54, 5.343, 7.342], [8.964, 8.718, 1.791], [8.914, 9.967, 10.039], [1.622, 7.882, 3.797], [1.004, 10.266, 9.488], [2.359, 2.573, 5.923], [7.084, 0.62, 8.494], [9.221, 4.906, 9.084], [3.516, 6.171, 7.596], [3.78, 6.639, 2.685]]}}, "structure_relaxed_by_dft": {"cubic_cell_side_angstrom": 10.832, "positions_angstrom": {"Al": [[5.468, 4.055, 1.897], [2.835, 6.117, 10.77], [1.029, 8.314, 0.844], [7.104, 8.977, 6.254]], "Mg": [[5.68, 1.354, 1.121], [8.831, 6.636, 6.148], [4.596, 4.329, 4.815], [1.389, 4.836, 4.212], [9.012, 0.671, 2.25], [3.529, 9.461, 7.791], [6.541, 7.949, 3.647], [2.412, 0.102, 1.652], [0.181, 2.746, 2.162], [0.605, 7.576, 8.605]], "O": [[7.859, 8.744, 9.796], [2.378, 4.606, 0.713], [1.46, 7.162, 10.409], [1.397, 9.949, 0.156], [5.806, 4.192, 8.644], [10.733, 4.463, 8.603], [4.087, 5.162, 6.484], [8.638, 4.061, 10.264], [3.977, 5.962, 9.209], [6.826, 10.318, 7.38], [7.034, 0.6, 2.423], [8.952, 10.091, 0.803], [6.83, 9.743, 4.528], [1.682, 9.248, 8.329], [8.792, 8.573, 5.583], [10.547, 6.517, 7.023], [5.814, 7.838, 5.59], [9.137, 6.492, 9.307], [10.217, 7.891, 1.231], [4.65, 5.339, 2.982], [3.491, 1.55, 5.856], [3.074, 2.67, 10.01], [8.372, 4.765, 1.991], [9.327, 2.36, 1.294], [7.61, 7.588, 7.433], [1.736, 8.814, 2.433], [2.286, 0.192, 3.934], [5.203, 5.0, 0.395], [10.736, 1.082, 3.169], [0.931, 1.79, 5.539], [3.598, 0.54, 8.688], [1.928, 6.003, 7.912], [5.976, 3.442, 3.579], [4.82, 0.476, 3.715], [6.998, 1.421, 4.963], [0.977, 4.292, 6.065], [4.131, 0.163, 0.598], [2.234, 6.407, 3.31], [2.505, 8.169, 5.073], [7.561, 7.983, 2.045], [1.111, 0.97, 9.101], [10.672, 4.419, 3.187], [4.09, 9.859, 5.768], [8.477, 0.458, 9.281], [8.607, 5.97, 4.37], [8.252, 4.578, 7.722], [8.575, 3.364, 4.248], [1.802, 2.041, 1.407], [9.362, 9.564, 3.15], [5.988, 0.631, 9.754], [2.798, 3.57, 4.618], [6.544, 6.517, 9.602], [3.617, 7.105, 1.158], [0.043, 10.196, 5.175], [0.083, 7.74, 4.245], [6.486, 3.794, 6.003], [10.327, 9.501, 9.368], [4.457, 7.835, 3.63], [4.577, 9.152, 9.381], [4.26, 2.799, 1.553], [6.754, 3.03, 1.011], [3.818, 7.659, 7.029], [2.335, 2.808, 7.576], [7.146, 2.106, 7.856]], "Si": [[6.453, 0.317, 3.893], [9.94, 9.019, 4.577], [0.737, 0.638, 4.45], [6.894, 3.656, 7.586], [3.674, 0.338, 4.847], [9.093, 4.747, 3.472], [2.516, 1.787, 8.804], [4.186, 8.187, 5.389], [5.473, 5.355, 9.728], [8.282, 3.52, 0.927], [2.873, 3.061, 0.745], [7.751, 7.357, 9.004], [7.071, 2.999, 4.66], [4.555, 10.624, 9.914], [0.614, 5.205, 7.314], [8.943, 8.677, 1.788], [8.896, 9.937, 10.016], [1.62, 7.902, 3.77], [1.001, 10.213, 9.417], [2.217, 2.742, 5.924], [7.06, 0.622, 8.48], [9.222, 4.873, 9.031], [3.524, 6.145, 7.558], [3.795, 6.658, 2.664]]}}, "run_times": ["melt and quench on the learned potential PET-MAD-S 1.6 (with VASP's single points, to correct its pressure), 6 runs (99 to 102 atoms): 6,797 to 7,326 s each on 4 vCPUs (AMD EPYC).", "r²SCAN+rVV10 relaxation in VASP, 6 runs (99 to 102 atoms): 321 to 586 s each on 16 vCPUs (AMD EPYC).", "r²SCAN response to a field in VASP, 4 runs (99 to 102 atoms): 1,096 to 1,460 s each on 16 vCPUs (AMD EPYC, Intel Xeon).", "r²SCAN response to a field in VASP (again, by damped steps, as the Born charges had missed their sum rule) (99 atoms): 893 s on 16 vCPUs (Intel Xeon).", "r²SCAN+rVV10 force constants in VASP, 4 runs (99 to 102 atoms): 411 to 900 s each on 16 vCPUs (AMD EPYC).", "r²SCAN+rVV10 elastic constants in VASP, 6 runs (99 to 102 atoms): 568 to 1,027 s each on 16 vCPUs (AMD EPYC, Intel Xeon).", "HSE06 levels in VASP, 4 runs (99 to 102 atoms): 145 to 388 s each on 16 vCPUs (AMD EPYC).", "r²SCAN optical spectrum in VASP, 4 runs (99 to 102 atoms): 323 to 569 s each on 16 vCPUs (AMD EPYC, Intel Xeon)."]}